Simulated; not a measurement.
{"formula": "HfP2S6", "space_group": "R3", "property": "electronic permittivity and Born charges", "method": {"name": "HSE06 perturbation theory, with the ions held, on the structure from r²SCAN+rVV10", "program": "dft", "known_error": "In our tests of HSE06 on 19 crystals without moments, the electronic permittivity was typically 2% from the measured one, and at worst 35% too low."}, "notes": ["The indices and the reflectance, at normal incidence, hold well below the gap and above the vibrations, and the polarisability is by Clausius and Mossotti's relation. A single permittivity is a mean over directions, and the single index and the reflectance follow from the mean electronic permittivity. The principal indices are listed lowest first, and the birefringence is their spread.", "Tensors have x along a and y in the plane of a and b, and a Born tensor is that of the atom at its site's listed position, with a row for each direction of the field. An element's sites are numbered in the structure's order.", "The structure's stability wasn't tested in HSE06.", "The values leave out spin–orbit coupling.", "The remaining notes are on the crystal's structure and ground state.", "The gap in r²SCAN+rVV10 is typically 20 to 30% too narrow, by our tests."], "structure": {"cell": {"a": 6.117, "c": 19.374}, "sites": [["Hf", "3a", 0, 0, 0], ["P", "3a", 0, 0, 0.2765], ["P", "3a", 0, 0, 0.3893], ["S", "9b", -0.001, 0.3611, 0.751], ["S", "9b", 0.0008, 0.636, 0.5816]], "relaxed_in": "r²SCAN+rVV10", "starting_structure": "a calculated one from the Alexandria database"}, "values": {"electronic_permittivity": 5.47, "refractive_index": 2.34, "principal_refractive_indices": [2.052, 2.471, 2.471], "birefringence": 0.419, "reflectance_below_the_gap": 0.161, "electronic_polarisability_Å3_per_formula_unit": 29.9, "electronic_permittivity_tensor": [[6.11, 0, 0], [0, 6.11, 0], [0, 0, 4.21]], "born_charges_e": [{"site": "Hf", "mean": 4.21, "tensor": [[4.81, -0.02, 0], [0.02, 4.81, 0], [0, 0, 3.01]]}, {"site": "P1", "mean": 2.41, "tensor": [[3.23, 1.12, 0], [-1.12, 3.23, 0], [0, 0, 0.75]]}, {"site": "P2", "mean": 2.39, "tensor": [[3.26, -1.1, 0], [1.1, 3.26, 0], [0, 0, 0.65]]}, {"site": "S1", "mean": -1.5, "tensor": [[-2.31, -0.82, 0.36], [-0.98, -1.47, 0.49], [0.07, 0.3, -0.72]]}, {"site": "S2", "mean": -1.5, "tensor": [[-2.43, -0.89, -0.62], [-0.73, -1.32, -0.12], [-0.29, 0.09, -0.76]]}]}, "ground_state": {"method": "r²SCAN+rVV10", "program": "dft", "energy_above_hull_meV_per_atom": 0, "magnetic_order": "none"}, "run_times": {"this_property": ["HSE06 single point (9 atoms, 25 k-points): 9 s on 16 vCPUs (Intel Xeon).", "HSE06 DFPT permittivity and Born charges with their ground state (9 atoms, 25 k-points, further k-points of its own for the field's response): 36 s on 16 vCPUs (Intel Xeon).", "Together these used 12 vCPU-minutes."]}}